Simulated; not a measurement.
{"formula": "SrPd2S3", "space_group": "P4_12_12", "property": "band gap under pressure", "method": {"name": "r²SCAN, from cells of slightly less and more volume with the shape and atoms relaxed, at 0 K", "program": "dft", "known_error": "In our tests of r²SCAN on nine mostly stiff crystals without moments, the gap's dE/d ln V was on average 1.0 eV from the measured one and its dE/dP 7 meV per GPa, though a soft crystal's error per GPa can be many times that."}, "notes": ["The remaining notes are on the crystal's structure and ground state.", "The gap in r²SCAN is typically 20 to 30% too narrow, by our tests."], "caution": "Some of these results are doubtful; see the notes after them.", "values": {"gap_slope_with_pressure_meV_per_GPa": null, "gap_slope_with_log_volume_eV": null, "least_direct_gap_slope_with_log_volume_eV": null, "hydrostatic_bulk_modulus_GPa": 48.9}, "structure": {"cell": {"a": 6.707, "c": 12.305}, "sites": [["Sr", "4a", 0.2234, 0.2234, 0], ["Pd", "8b", -0.0057, 0.2491, 0.3754], ["S", "4a", 0.7553, 0.7553, 0], ["S", "8b", 0.1853, 0.2447, 0.7552]], "relaxed_in": "r²SCAN", "starting_structure": "a guess, made by putting other elements into a known structure and scaling its cell"}, "ground_state": {"method": "r²SCAN", "program": "dft", "energy_above_hull_meV_per_atom": 97, "band_gap_eV": 1.11, "magnetic_order": "none"}, "notes_on_the_results": {"notes": ["With 2% less and more volume (steps of 0.02 in ln V), and the shape and atoms relaxed, the pressure changes by +1.05 and −0.91 GPa, which is a bulk modulus of 48.9 GPa. Each 1% of volume changes a by 0.52% and c by −0.03%.", "The r²SCAN gap changes by +14 meV when squeezed and by −25 meV when stretched. Those make no single slope. The squeezed side alone gives a dE/d ln V of −0.69 eV and the stretched side −1.24, and neither counts as a result.", "The least direct gap changes by +12 meV when squeezed and by −24 meV when stretched. Those make no single slope. The squeezed side alone gives a dE/d ln V of −0.61 eV and the stretched side −1.20, and neither counts as a result.", "In this method a strain lowers the structure's energy, so it is mechanically unstable, and these results are for it with its symmetry kept.", "The remaining notes are on the crystal's structure and ground state.", "The crystal's relaxation moved far from the starting structure."]}, "run_times": {"this_property": ["r²SCAN relaxation in a fixed cell, 5 runs (24 atoms, 64 k-points): from 22 s (3 steps) to 40 s (5 steps) on 16 vCPUs, summing to 2.5 min.", "r²SCAN single point with band energies, 3 runs (24 atoms, 16 k-points, bands at 24 k-points): 12 to 17 s each on 16 vCPUs (AMD EPYC), summing to 41 s.", "Together these used 51 vCPU-minutes."]}}